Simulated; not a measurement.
{"formula": "InCrF4", "space_group": "C2/c", "property": "effective masses", "method": {"name": "r²SCAN+U without spin–orbit coupling or phonons, as the bare bands' conductivity masses, averaged over each edge's carriers at 300 K", "program": "The DFT code and BoltzTraP2 26.3.1", "known_error": "We have no test on magnets, whose masses depend strongly on the functional and the U."}, "notes": ["A carrier's mass is the harmonic mean over directions.", "The distance to the next band is the least at one k-point, among the states within 0.1 eV of the edge.", "Spin–orbit coupling on its heavy atoms can change the masses markedly.", "The moments are held in their order, which a real crystal may have lost at 300 K. Another order, even of nearly the same energy, can halve or double a heavy mass.", "Values are capped at 50 mₑ. A heavier mass is only rough, and the interpolation's noise can make it far too light.", "These masses can depend strongly on the U, and with the same U two codes differed by a quarter in one of our tests. Real carriers in such a crystal may hop as small polarons, which are left out.", "The remaining notes are on the crystal's structure and ground state.", "In our tests on five chlorides and bromides, the gap in r²SCAN with a U was up to 1.5 eV too narrow. We have tested no fluoride, whose gap may be several eV too narrow.", "r²SCAN+U can choose the wrong magnetic order, or give one to a crystal that really has none."], "caution": "Some of these results are doubtful; see the notes after them.", "values": {"electron_mass_mₑ": 1.9, "electron_masses_by_direction_mₑ": {"along c": 1.2, "along b": 1.3, "normal to the bc plane": "over 50"}, "electron_density_of_states_mass_mₑ": 3.4, "effective_density_of_conduction_states_at_300_K_per_cm3": 1.6e+20, "conduction_bottom_at": "Γ", "distance_to_the_next_conduction_band_of_its_spin_eV": 0.5, "hole_mass_mₑ": 0.96, "hole_masses_by_direction_mₑ": {"along c": 0.42, "along b": 1.4, "normal to the bc plane": 30}, "hole_density_of_states_mass_mₑ": 2.0, "effective_density_of_valence_states_at_300_K_per_cm3": 7.1e+19, "valence_top_at": "Γ", "distance_to_the_next_valence_band_of_its_spin_eV": 1.95}, "structure": {"cell": {"a": 13.374, "b": 5.002, "c": 5.362, "beta": 107.07}, "sites": [["In", "4e", 0, 0.2323, 0.25], ["Cr", "4c", 0.25, 0.25, 0], ["F", "8f", 0.1119, 0.3842, 0.9264], ["F", "8f", 0.2099, 0.05, 0.6774]], "relaxed_in": "r²SCAN+U (U = 1 eV on Cr)", "starting_structure": "a calculated one from the Alexandria database"}, "ground_state": {"method": "r²SCAN+U", "program": "dft", "energy_above_hull_meV_per_atom": 0, "magnetic_order": "antiferromagnetic"}, "notes_on_the_results": {"notes": ["Electrons, whose edge lies at Γ: 1.25 mₑ along c, 1.30 along b and 160 normal to the bc plane, with a harmonic mean of 1.90. Their density-of-states mass, with all bands and valleys, is 3.37 mₑ. At the edge's own wavevector, the next band of its spin lies 0.55 eV higher. Among the states within 0.1 eV of the edge, that vertical distance falls to about 0.50 eV.", "The gap of these bands, 1.20 eV, is well under HSE06's, 2.03, but HSE06 can overstate the gaps of such compounds, so either may be the nearer."]}, "run_times": {"this_property": ["r²SCAN+U single point with band energies, 5 runs (12 atoms, 243 k-points, spin-polarised): from 22 s (bands at 162 k-points) to 30 s (bands at 291 k-points) on 16 vCPUs (AMD EPYC), summing to 2.2 min.", "BoltzTraP2, band interpolation and Boltzmann transport (12 atoms, 6 bands, 691 irreducible k-points): 14 s on 4 vCPUs (AMD EPYC).", "Together these used 36 vCPU-minutes."]}}